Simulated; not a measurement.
{"formula": "FrAuBr2Cl", "space_group": "I4/mmm", "property": "electric field gradients and quadrupole couplings", "method": {"name": "r²SCAN+rVV10", "program": "dft", "known_error": "These runs use's own PAW data, which differ from the ground state's."}, "notes": ["The gradients are for atoms at rest. Vzz is the tensor's principal value of largest size. A coupling is the size of eQVzz/h, for the isotope's tabulated quadrupole moment Q (Stone, IAEA, INDC(NDS)-0833, 2021). A site's number counts its element's sites in the structure's order.", "Spin–orbit coupling is left out, which can move the gradients at and beside Au. In our tests it moved some heavy elements' by next to nothing, and Bi's in Bi₂Se₃ by over half.", "We haven't compared a gradient at Fr with measurement, so the known error doesn't cover it.", "The remaining notes are on the crystal's structure and ground state.", "Nearly all the compounds of Fr from which the hull is built are copies of like elements' compounds, so a missing competing phase is likelier than usual."], "caution": "The crystal's structure or ground state is in some doubt; see the notes after the results.", "structure": {"cell": {"a": 7.685, "c": 11.01}, "sites": [["Fr", "4d", 0, 0.5, 0.25], ["Au", "2a", 0, 0, 0], ["Au", "2b", 0, 0, 0.5], ["Br", "8h", 0.2289, 0.2289, 0], ["Cl", "4e", 0, 0, 0.2895]], "relaxed_in": "r²SCAN+rVV10", "starting_structure": "a guess, made by putting other elements into another crystal's structure, with its cell estimated from like compounds, by learned potentials and a fit to DFT's volumes"}, "values": {"sites": {"Fr": {"Vzz_1e21_V_per_m2": -0.98, "asymmetry": 0.0}, "Au1": {"Vzz_1e21_V_per_m2": 4.48, "asymmetry": 0.0, "Vzz_axis": "along c", "isotope": "197Au", "quadrupole_coupling_size_MHz": 59.3, "highest_NQR_line_MHz": 29.6}, "Au2": {"Vzz_1e21_V_per_m2": -32.5, "asymmetry": 0.0, "Vzz_axis": "along c (towards a neighbouring Cl)", "isotope": "197Au", "quadrupole_coupling_size_MHz": 429, "highest_NQR_line_MHz": 215}, "Br": {"Vzz_1e21_V_per_m2": 55.8, "asymmetry": 0.06, "isotope": "79Br", "quadrupole_coupling_size_MHz": 416, "highest_NQR_line_MHz": 208}, "Cl": {"Vzz_1e21_V_per_m2": 19.8, "asymmetry": 0.0, "isotope": "35Cl", "quadrupole_coupling_size_MHz": 39.1, "highest_NQR_line_MHz": 19.5}}}, "ground_state": {"method": "r²SCAN+rVV10", "program": "dft", "energy_above_hull_meV_per_atom": 0, "magnetic_order": "none"}, "notes_on_the_results": {"notes": ["By Löwdin's projections in the DFT code, Au1's d orbitals hold 9.44 electrons, and dxy + dx²−y² − (dxz + dyz)/2 − dz² is −0.42, with z along the axis of Vzz; Au2's d orbitals hold 9.57 electrons, and dxy + dx²−y² − (dxz + dyz)/2 − dz² is +0.25, with z along the axis of Vzz. These counts move charge from anions to cations, so they compare only between sites with like neighbours, and to about 0.03 electron. A positive imbalance makes Vzz more positive, but uneven p orbitals, which aren't counted, often outweigh it.", "The gradient at Au1 and Au2 is less sure than the known error says. Those of linear gold(I) were 11 to 38% too small, and those of square-planar gold(III) up to 1.9 mm/s off, most of all where the measured one is near zero.", "The remaining notes are on the crystal's structure and ground state.", "In our tests on compounds of Rh, Ir, Pd, Pt or Au with oxygen or a halogen, so narrow a gap in r²SCAN+rVV10 was typically 45 to 65% narrower than HSE06's, which may itself be too wide."]}, "run_times": {"this_property": ["r²SCAN+rVV10 single point with electric field gradients (10 atoms, 5×5×5 k-mesh): 9 s on 4 vCPUs (Intel Xeon).", "r²SCAN+rVV10 single point (10 atoms, 5×5×5 k-mesh): 16 s on 4 vCPUs (AMD EPYC).", "Together these used 1.7 vCPU-minutes."]}}